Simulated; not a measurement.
{"series": "A molecule breaks one of a surface atom's bonds (the etchant: HF; the proton's relay: HF; the surface: Ge(100)-(2×1), with one SH and one H on each dimer, and every SH on the same side of the row; the site: 2; the atom's end groups: (SH); the atom's bonds to the solid: 3; the kind of bond: one to the solid)", "what_changes": "the bond", "about": "These values are gathered from the members' own records, and the series may have further members that aren't given here. A pair of members is compared in the methods that have both. The methods disagree on it if two put it in opposite orders, each by more than any stated margin, and it's otherwise too close to tell if one is within that margin. Signs are counted likewise. A percentage is null where the mean size is within the margin. Agreement between methods doesn't show that they're right.", "quantities": [{"quantity": "the barrier from the lowest earlier minimum on the surface to the saddle, in eV", "methods_and_checks": [{"for": ["to *Ge (a back bond)"], "about": "Plane-wave PAW DFT on slabs in the DFT code, with no zero-point terms. A learned potential proposed the structures, r²SCAN+rVV10 converged them, and any other method is a single point on those. Where 17 saddles from the same search were set against experiments, mostly for small molecules on silicon and metals, r²SCAN+rVV10's energy from the gas was off by 0.38 eV on average (70% of their mean size), and too low in 16. Against seven measured activation energies of eliminations from silanes, halodisilanes and germanes in the gas, r²SCAN+rVV10 with zero-point terms was off by 0.18 eV on average (8%), and missed our mark on the changes between like reactions (0.28 eV off, or about 100% of their mean size). On those molecules ωB97M-V (7%) and CCSD(T) (5%) met our marks. The highest step of one atom's removal didn't predict the measured activation energies of eight whole etches of Si and SiO₂, and missed our mark. Three of those, all by halogens or their atoms, had a stage for which no path to a stable product was found, and the other five were off by 0.8 eV on average (about 80%). RPBE has no dispersion term, so can put a state that dispersion binds, as it does a large adsorbed molecule, far too high. The methods' agreement is therefore also counted without it."}, {"for": ["to *GeH (a dimer bond)"], "about": "Plane-wave PAW DFT on slabs in the DFT code, with no zero-point terms. A learned potential proposed the structures, r²SCAN+rVV10 converged them, and any other method is a single point on those. Where 17 saddles from the same search were set against experiments, mostly for small molecules on silicon and metals, r²SCAN+rVV10's energy from the gas was off by 0.38 eV on average (70% of their mean size), and too low in 16. Against seven measured activation energies of eliminations from silanes, halodisilanes and germanes in the gas, r²SCAN+rVV10 with zero-point terms was off by 0.18 eV on average (8%), and missed our mark on the changes between like reactions (0.28 eV off, or about 100% of their mean size). On those molecules ωB97M-V (7%) and CCSD(T) (5%) met our marks. The highest step of one atom's removal didn't predict the measured activation energies of eight whole etches of Si and SiO₂, and missed our mark. Three of those, all by halogens or their atoms, had a stage for which no path to a stable product was found, and the other five were off by 0.8 eV on average (about 80%). RPBE has no dispersion term, so can put a state that dispersion binds, as it does a large adsorbed molecule, far too high. The methods' agreement is therefore also counted without it. A value “on a cluster” is a hybrid's on the slab, corrected to the named method on a cluster that is cut from it, and so isn't independent of that hybrid's."}], "members": [{"member": "to *Ge (a back bond)", "r²SCAN+rVV10": 1.5, "HSE06-D3(BJ)": 1.7, "rev-vdW-DF2": 1.4, "RPBE": 1.62, "ωB97M-V": 1.71}, {"member": "to *GeH (a dimer bond)", "note": "On its path the second molecule reacts by itself, and relays no proton, and the first only takes its place afterwards.", "r²SCAN+rVV10": 1.75, "HSE06-D3(BJ)": 1.76, "rev-vdW-DF2": 1.5, "RPBE": 1.52, "ωB97M-V on a cluster": 1.8}], "agreement": {"margin": 0.03, "all methods but RPBE and ωB97M-V on a cluster": {"on_each_member's_sign": {"agree": 2, "disagree": 0}, "on_each_pair's_order": {"agree": 1, "disagree": 0}}, "all methods": {"on_each_member's_sign": {"agree": 2, "disagree": 0}, "on_each_pair's_order": {"agree": 0, "disagree": 1}}, "HSE06-D3(BJ) against r²SCAN+rVV10": {"on_each_member's_sign": {"agree": 2, "disagree": 0}, "on_each_pair's_order": {"agree": 1, "disagree": 0}, "mean_difference": 0.105, "mean_absolute_difference_as_percent_of_the_mean_size": 6.5, "mean_absolute_difference_in_changes_between_members_as_percent_of_their_mean_size": 76.0}, "rev-vdW-DF2 against r²SCAN+rVV10": {"on_each_member's_sign": {"agree": 2, "disagree": 0}, "on_each_pair's_order": {"agree": 1, "disagree": 0}, "mean_difference": -0.175, "mean_absolute_difference_as_percent_of_the_mean_size": 10.8, "mean_absolute_difference_in_changes_between_members_as_percent_of_their_mean_size": 60.0}, "RPBE against r²SCAN+rVV10": {"on_each_member's_sign": {"agree": 2, "disagree": 0}, "on_each_pair's_order": {"agree": 0, "disagree": 1}, "mean_difference": -0.055, "mean_absolute_difference_as_percent_of_the_mean_size": 10.8, "mean_absolute_difference_in_changes_between_members_as_percent_of_their_mean_size": 140.0}}}, {"quantity": "the largest rise on the whole way from the reactants to the products, any desorption included, in eV", "methods_and_checks": [{"for": ["to *Ge (a back bond)"], "about": "Plane-wave PAW DFT on slabs in the DFT code, with no zero-point terms. A learned potential proposed the structures, r²SCAN+rVV10 converged them, and any other method is a single point on those. Where 17 saddles from the same search were set against experiments, mostly for small molecules on silicon and metals, r²SCAN+rVV10's energy from the gas was off by 0.38 eV on average (70% of their mean size), and too low in 16. Against seven measured activation energies of eliminations from silanes, halodisilanes and germanes in the gas, r²SCAN+rVV10 with zero-point terms was off by 0.18 eV on average (8%), and missed our mark on the changes between like reactions (0.28 eV off, or about 100% of their mean size). On those molecules ωB97M-V (7%) and CCSD(T) (5%) met our marks. The highest step of one atom's removal didn't predict the measured activation energies of eight whole etches of Si and SiO₂, and missed our mark. Three of those, all by halogens or their atoms, had a stage for which no path to a stable product was found, and the other five were off by 0.8 eV on average (about 80%). RPBE has no dispersion term, so can put a state that dispersion binds, as it does a large adsorbed molecule, far too high. The methods' agreement is therefore also counted without it."}, {"for": ["to *GeH (a dimer bond)"], "about": "Plane-wave PAW DFT on slabs in the DFT code, with no zero-point terms. A learned potential proposed the structures, r²SCAN+rVV10 converged them, and any other method is a single point on those. Where 17 saddles from the same search were set against experiments, mostly for small molecules on silicon and metals, r²SCAN+rVV10's energy from the gas was off by 0.38 eV on average (70% of their mean size), and too low in 16. Against seven measured activation energies of eliminations from silanes, halodisilanes and germanes in the gas, r²SCAN+rVV10 with zero-point terms was off by 0.18 eV on average (8%), and missed our mark on the changes between like reactions (0.28 eV off, or about 100% of their mean size). On those molecules ωB97M-V (7%) and CCSD(T) (5%) met our marks. The highest step of one atom's removal didn't predict the measured activation energies of eight whole etches of Si and SiO₂, and missed our mark. Three of those, all by halogens or their atoms, had a stage for which no path to a stable product was found, and the other five were off by 0.8 eV on average (about 80%). RPBE has no dispersion term, so can put a state that dispersion binds, as it does a large adsorbed molecule, far too high. The methods' agreement is therefore also counted without it. A value “on a cluster” is a hybrid's on the slab, corrected to the named method on a cluster that is cut from it, and so isn't independent of that hybrid's."}], "members": [{"member": "to *Ge (a back bond)", "r²SCAN+rVV10": 1.5, "HSE06-D3(BJ)": 1.7, "rev-vdW-DF2": 1.4, "RPBE": 1.62, "ωB97M-V": 1.71}, {"member": "to *GeH (a dimer bond)", "note": "On its path the second molecule reacts by itself, and relays no proton, and the first only takes its place afterwards.", "r²SCAN+rVV10": 1.75, "HSE06-D3(BJ)": 1.76, "rev-vdW-DF2": 1.5, "RPBE": 1.52, "ωB97M-V on a cluster": 1.8}], "agreement": {"margin": 0.03, "all methods but RPBE and ωB97M-V on a cluster": {"on_each_member's_sign": {"agree": 2, "disagree": 0}, "on_each_pair's_order": {"agree": 1, "disagree": 0}}, "all methods": {"on_each_member's_sign": {"agree": 2, "disagree": 0}, "on_each_pair's_order": {"agree": 0, "disagree": 1}}, "HSE06-D3(BJ) against r²SCAN+rVV10": {"on_each_member's_sign": {"agree": 2, "disagree": 0}, "on_each_pair's_order": {"agree": 1, "disagree": 0}, "mean_difference": 0.105, "mean_absolute_difference_as_percent_of_the_mean_size": 6.5, "mean_absolute_difference_in_changes_between_members_as_percent_of_their_mean_size": 76.0}, "rev-vdW-DF2 against r²SCAN+rVV10": {"on_each_member's_sign": {"agree": 2, "disagree": 0}, "on_each_pair's_order": {"agree": 1, "disagree": 0}, "mean_difference": -0.175, "mean_absolute_difference_as_percent_of_the_mean_size": 10.8, "mean_absolute_difference_in_changes_between_members_as_percent_of_their_mean_size": 60.0}, "RPBE against r²SCAN+rVV10": {"on_each_member's_sign": {"agree": 2, "disagree": 0}, "on_each_pair's_order": {"agree": 0, "disagree": 1}, "mean_difference": -0.055, "mean_absolute_difference_as_percent_of_the_mean_size": 10.8, "mean_absolute_difference_in_changes_between_members_as_percent_of_their_mean_size": 140.0}}}, {"quantity": "the saddle's energy from the gas, in eV", "methods_and_checks": [{"for": ["to *Ge (a back bond)"], "about": "Plane-wave PAW DFT on slabs in the DFT code, with no zero-point terms. A learned potential proposed the structures, r²SCAN+rVV10 converged them, and any other method is a single point on those. Where 17 saddles from the same search were set against experiments, mostly for small molecules on silicon and metals, r²SCAN+rVV10's energy from the gas was off by 0.38 eV on average (70% of their mean size), and too low in 16. Against seven measured activation energies of eliminations from silanes, halodisilanes and germanes in the gas, r²SCAN+rVV10 with zero-point terms was off by 0.18 eV on average (8%), and missed our mark on the changes between like reactions (0.28 eV off, or about 100% of their mean size). On those molecules ωB97M-V (7%) and CCSD(T) (5%) met our marks. The highest step of one atom's removal didn't predict the measured activation energies of eight whole etches of Si and SiO₂, and missed our mark. Three of those, all by halogens or their atoms, had a stage for which no path to a stable product was found, and the other five were off by 0.8 eV on average (about 80%). RPBE has no dispersion term, so can put a state that dispersion binds, as it does a large adsorbed molecule, far too high. The methods' agreement is therefore also counted without it."}, {"for": ["to *GeH (a dimer bond)"], "about": "Plane-wave PAW DFT on slabs in the DFT code, with no zero-point terms. A learned potential proposed the structures, r²SCAN+rVV10 converged them, and any other method is a single point on those. Where 17 saddles from the same search were set against experiments, mostly for small molecules on silicon and metals, r²SCAN+rVV10's energy from the gas was off by 0.38 eV on average (70% of their mean size), and too low in 16. Against seven measured activation energies of eliminations from silanes, halodisilanes and germanes in the gas, r²SCAN+rVV10 with zero-point terms was off by 0.18 eV on average (8%), and missed our mark on the changes between like reactions (0.28 eV off, or about 100% of their mean size). On those molecules ωB97M-V (7%) and CCSD(T) (5%) met our marks. The highest step of one atom's removal didn't predict the measured activation energies of eight whole etches of Si and SiO₂, and missed our mark. Three of those, all by halogens or their atoms, had a stage for which no path to a stable product was found, and the other five were off by 0.8 eV on average (about 80%). RPBE has no dispersion term, so can put a state that dispersion binds, as it does a large adsorbed molecule, far too high. The methods' agreement is therefore also counted without it. A value “on a cluster” is a hybrid's on the slab, corrected to the named method on a cluster that is cut from it, and so isn't independent of that hybrid's."}], "members": [{"member": "to *Ge (a back bond)", "r²SCAN+rVV10": 0.46, "HSE06-D3(BJ)": 0.84, "rev-vdW-DF2": 0.5, "RPBE": 1.39, "ωB97M-V": 0.78}, {"member": "to *GeH (a dimer bond)", "note": "On its path the second molecule reacts by itself, and relays no proton, and the first only takes its place afterwards.", "r²SCAN+rVV10": 0.71, "HSE06-D3(BJ)": 0.9, "rev-vdW-DF2": 0.61, "RPBE": 1.29, "ωB97M-V on a cluster": 0.96}], "agreement": {"margin": 0.03, "all methods but RPBE and ωB97M-V on a cluster": {"on_each_member's_sign": {"agree": 2, "disagree": 0}, "on_each_pair's_order": {"agree": 1, "disagree": 0}}, "all methods": {"on_each_member's_sign": {"agree": 2, "disagree": 0}, "on_each_pair's_order": {"agree": 0, "disagree": 1}}, "HSE06-D3(BJ) against r²SCAN+rVV10": {"on_each_member's_sign": {"agree": 2, "disagree": 0}, "on_each_pair's_order": {"agree": 1, "disagree": 0}, "mean_difference": 0.285, "mean_absolute_difference_as_percent_of_the_mean_size": 48.7, "mean_absolute_difference_in_changes_between_members_as_percent_of_their_mean_size": 76.0}, "rev-vdW-DF2 against r²SCAN+rVV10": {"on_each_member's_sign": {"agree": 2, "disagree": 0}, "on_each_pair's_order": {"agree": 1, "disagree": 0}, "mean_difference": -0.03, "mean_absolute_difference_as_percent_of_the_mean_size": 12.0, "mean_absolute_difference_in_changes_between_members_as_percent_of_their_mean_size": 56.0}, "RPBE against r²SCAN+rVV10": {"on_each_member's_sign": {"agree": 2, "disagree": 0}, "on_each_pair's_order": {"agree": 0, "disagree": 1}, "mean_difference": 0.755, "mean_absolute_difference_as_percent_of_the_mean_size": 129.1, "mean_absolute_difference_in_changes_between_members_as_percent_of_their_mean_size": 140.0}}}, {"quantity": "the adsorption energy, in eV", "methods_and_checks": [{"for": ["to *Ge (a back bond)"], "about": "Plane-wave PAW DFT on slabs in the DFT code, with no zero-point terms. A learned potential proposed the structures, r²SCAN+rVV10 converged them, and any other method is a single point on those. Where 17 saddles from the same search were set against experiments, mostly for small molecules on silicon and metals, r²SCAN+rVV10's energy from the gas was off by 0.38 eV on average (70% of their mean size), and too low in 16. Against seven measured activation energies of eliminations from silanes, halodisilanes and germanes in the gas, r²SCAN+rVV10 with zero-point terms was off by 0.18 eV on average (8%), and missed our mark on the changes between like reactions (0.28 eV off, or about 100% of their mean size). On those molecules ωB97M-V (7%) and CCSD(T) (5%) met our marks. The highest step of one atom's removal didn't predict the measured activation energies of eight whole etches of Si and SiO₂, and missed our mark. Three of those, all by halogens or their atoms, had a stage for which no path to a stable product was found, and the other five were off by 0.8 eV on average (about 80%). RPBE has no dispersion term, so can put a state that dispersion binds, as it does a large adsorbed molecule, far too high. The methods' agreement is therefore also counted without it."}, {"for": ["to *GeH (a dimer bond)"], "about": "Plane-wave PAW DFT on slabs in the DFT code, with no zero-point terms. A learned potential proposed the structures, r²SCAN+rVV10 converged them, and any other method is a single point on those. Where 17 saddles from the same search were set against experiments, mostly for small molecules on silicon and metals, r²SCAN+rVV10's energy from the gas was off by 0.38 eV on average (70% of their mean size), and too low in 16. Against seven measured activation energies of eliminations from silanes, halodisilanes and germanes in the gas, r²SCAN+rVV10 with zero-point terms was off by 0.18 eV on average (8%), and missed our mark on the changes between like reactions (0.28 eV off, or about 100% of their mean size). On those molecules ωB97M-V (7%) and CCSD(T) (5%) met our marks. The highest step of one atom's removal didn't predict the measured activation energies of eight whole etches of Si and SiO₂, and missed our mark. Three of those, all by halogens or their atoms, had a stage for which no path to a stable product was found, and the other five were off by 0.8 eV on average (about 80%). RPBE has no dispersion term, so can put a state that dispersion binds, as it does a large adsorbed molecule, far too high. The methods' agreement is therefore also counted without it. A value “on a cluster” is a hybrid's on the slab, corrected to the named method on a cluster that is cut from it, and so isn't independent of that hybrid's."}], "members": [{"member": "to *Ge (a back bond)", "r²SCAN+rVV10": -1.04, "HSE06-D3(BJ)": -0.86, "rev-vdW-DF2": -0.9, "RPBE": -0.23, "ωB97M-V": -0.93}, {"member": "to *GeH (a dimer bond)", "note": "On its path the second molecule reacts by itself, and relays no proton, and the first only takes its place afterwards.", "r²SCAN+rVV10": -1.04, "HSE06-D3(BJ)": -0.86, "rev-vdW-DF2": -0.9, "RPBE": -0.23, "ωB97M-V on a cluster": -0.85}], "agreement": {"margin": 0.03, "all methods but RPBE and ωB97M-V on a cluster": {"on_each_member's_sign": {"agree": 2, "disagree": 0}, "on_each_pair's_order": {"agree": 0, "disagree": 0, "too_close_to_tell": 1}}, "all methods": {"on_each_member's_sign": {"agree": 2, "disagree": 0}, "on_each_pair's_order": {"agree": 0, "disagree": 0, "too_close_to_tell": 1}}, "HSE06-D3(BJ) against r²SCAN+rVV10": {"on_each_member's_sign": {"agree": 2, "disagree": 0}, "on_each_pair's_order": {"agree": 0, "disagree": 0, "too_close_to_tell": 1}, "mean_difference": 0.18, "mean_absolute_difference_as_percent_of_the_mean_size": 17.3, "mean_absolute_difference_in_changes_between_members_as_percent_of_their_mean_size": null}, "rev-vdW-DF2 against r²SCAN+rVV10": {"on_each_member's_sign": {"agree": 2, "disagree": 0}, "on_each_pair's_order": {"agree": 0, "disagree": 0, "too_close_to_tell": 1}, "mean_difference": 0.14, "mean_absolute_difference_as_percent_of_the_mean_size": 13.5, "mean_absolute_difference_in_changes_between_members_as_percent_of_their_mean_size": null}, "RPBE against r²SCAN+rVV10": {"on_each_member's_sign": {"agree": 2, "disagree": 0}, "on_each_pair's_order": {"agree": 0, "disagree": 0, "too_close_to_tell": 1}, "mean_difference": 0.81, "mean_absolute_difference_as_percent_of_the_mean_size": 77.9, "mean_absolute_difference_in_changes_between_members_as_percent_of_their_mean_size": null}}}, {"quantity": "the reaction energy, in eV", "methods_and_checks": [{"for": ["to *Ge (a back bond)"], "about": "Plane-wave PAW DFT on slabs in the DFT code, with no zero-point terms. A learned potential proposed the structures, r²SCAN+rVV10 converged them, and any other method is a single point on those. Where 17 saddles from the same search were set against experiments, mostly for small molecules on silicon and metals, r²SCAN+rVV10's energy from the gas was off by 0.38 eV on average (70% of their mean size), and too low in 16. Against seven measured activation energies of eliminations from silanes, halodisilanes and germanes in the gas, r²SCAN+rVV10 with zero-point terms was off by 0.18 eV on average (8%), and missed our mark on the changes between like reactions (0.28 eV off, or about 100% of their mean size). On those molecules ωB97M-V (7%) and CCSD(T) (5%) met our marks. The highest step of one atom's removal didn't predict the measured activation energies of eight whole etches of Si and SiO₂, and missed our mark. Three of those, all by halogens or their atoms, had a stage for which no path to a stable product was found, and the other five were off by 0.8 eV on average (about 80%). RPBE has no dispersion term, so can put a state that dispersion binds, as it does a large adsorbed molecule, far too high. The methods' agreement is therefore also counted without it."}, {"for": ["to *GeH (a dimer bond)"], "about": "Plane-wave PAW DFT on slabs in the DFT code, with no zero-point terms. A learned potential proposed the structures, r²SCAN+rVV10 converged them, and any other method is a single point on those. Where 17 saddles from the same search were set against experiments, mostly for small molecules on silicon and metals, r²SCAN+rVV10's energy from the gas was off by 0.38 eV on average (70% of their mean size), and too low in 16. Against seven measured activation energies of eliminations from silanes, halodisilanes and germanes in the gas, r²SCAN+rVV10 with zero-point terms was off by 0.18 eV on average (8%), and missed our mark on the changes between like reactions (0.28 eV off, or about 100% of their mean size). On those molecules ωB97M-V (7%) and CCSD(T) (5%) met our marks. The highest step of one atom's removal didn't predict the measured activation energies of eight whole etches of Si and SiO₂, and missed our mark. Three of those, all by halogens or their atoms, had a stage for which no path to a stable product was found, and the other five were off by 0.8 eV on average (about 80%). RPBE has no dispersion term, so can put a state that dispersion binds, as it does a large adsorbed molecule, far too high. The methods' agreement is therefore also counted without it. A value “on a cluster” is a hybrid's on the slab, corrected to the named method on a cluster that is cut from it, and so isn't independent of that hybrid's."}], "members": [{"member": "to *Ge (a back bond)", "note": "It's to the lowest product found, which is at another bond or site than the path. The path's own is +0.43 eV in r²SCAN+rVV10.", "r²SCAN+rVV10": 0.13, "HSE06-D3(BJ)": 0.38, "rev-vdW-DF2": 0.23, "RPBE": 0.65, "ωB97M-V": 0.2}, {"member": "to *GeH (a dimer bond)", "note": "On its path the second molecule reacts by itself, and relays no proton, and the first only takes its place afterwards.", "r²SCAN+rVV10": -0.38, "HSE06-D3(BJ)": -0.2, "rev-vdW-DF2": -0.23, "RPBE": 0.22, "ωB97M-V on a cluster": -0.4}], "agreement": {"margin": 0.03, "all methods but RPBE and ωB97M-V on a cluster": {"on_each_member's_sign": {"agree": 2, "disagree": 0}, "on_each_pair's_order": {"agree": 1, "disagree": 0}}, "all methods": {"on_each_member's_sign": {"agree": 1, "disagree": 1}, "on_each_pair's_order": {"agree": 1, "disagree": 0}}, "HSE06-D3(BJ) against r²SCAN+rVV10": {"on_each_member's_sign": {"agree": 2, "disagree": 0}, "on_each_pair's_order": {"agree": 1, "disagree": 0}, "mean_difference": 0.215, "mean_absolute_difference_as_percent_of_the_mean_size": 84.3, "mean_absolute_difference_in_changes_between_members_as_percent_of_their_mean_size": 13.7}, "rev-vdW-DF2 against r²SCAN+rVV10": {"on_each_member's_sign": {"agree": 2, "disagree": 0}, "on_each_pair's_order": {"agree": 1, "disagree": 0}, "mean_difference": 0.125, "mean_absolute_difference_as_percent_of_the_mean_size": 49.0, "mean_absolute_difference_in_changes_between_members_as_percent_of_their_mean_size": 9.8}, "RPBE against r²SCAN+rVV10": {"on_each_member's_sign": {"agree": 1, "disagree": 1}, "on_each_pair's_order": {"agree": 1, "disagree": 0}, "mean_difference": 0.56, "mean_absolute_difference_as_percent_of_the_mean_size": 219.6, "mean_absolute_difference_in_changes_between_members_as_percent_of_their_mean_size": 15.7}}}]}